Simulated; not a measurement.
{"formula": "KNaTeO3·3H2O", "space_group": "P31c", "property": "spin–orbit splittings at the band edges", "method": {"name": "r²SCAN with spin–orbit coupling", "program": "dft", "known_error": "In our tests on 11 semiconductors with no atom heavier than tellurium, r²SCAN's split-off energies were typically 5% under the measured ones (in Carrier and Wei, arXiv:cond-mat/0403409), while its gaps are usually too narrow, and its spin splittings have had only one test against measurement (Sakano et al., arXiv:1205.3005)."}, "notes": ["The bands, and so the gap, were made self-consistent with spin–orbit coupling, with no atom moved.", "Coordinates of k are in the reciprocal axes of the conventional cell.", "The remaining notes are on the crystal's structure and ground state.", "The gap in r²SCAN is typically 20 to 30% too narrow, by our tests."], "structure": {"cell": {"a": 6.518, "c": 8.863}, "sites": [["K", "2b", "1/3", "2/3", 0], ["Na", "2b", "1/3", "2/3", 0.4283], ["H", "6c", 0.0232, 0.4319, 0.707], ["H", "6c", 0.0565, 0.6829, 0.6971], ["Te", "2a", 0, 0, 0.4694], ["O", "6c", 0.0049, 0.5491, 0.2648], ["O", "6c", 0.0937, 0.2888, 0.5657]], "relaxed_in": "r²SCAN", "starting_structure": "a measured one from the Crystallography Open Database"}, "values": {"r²SCAN_gap_without_the_coupling_eV": 4.57, "r²SCAN_gap_with_the_coupling_eV": 4.53, "valence_top_at": "near k = (0.67, −0.33, 0.08)", "conduction_bottom_at": "near k = (0.46, 0, 0)", "valence_spin_splitting_meV": 0, "conduction_spin_splitting_meV": 20, "conduction_spin_splitting_coefficient_α_eV_Å": 0.22}, "ground_state": {"method": "r²SCAN", "program": "dft", "energy_above_hull_meV_per_atom": 0, "magnetic_order": "none"}, "notes_on_the_results": {"notes": ["Without the coupling, neither edge is a threefold level that lies clear of the other bands, so no split-off energy is given.", "Spins at the valence edge: the band's two branches lie within 1 meV of each other. The edge is a valley away from the k-points at which time reversal makes them meet, so it has no linear coefficient.", "Spins at the conduction edge: the band's two branches lie 20 meV apart. The edge lies 0.046 Å⁻¹ from M, where time reversal makes them meet, and 4.5 meV lower than the band there. Near M they part by 2αk, with a linear coefficient α of 0.22 eV Å along [2 1 0] and next to nothing across it. The spins keep mostly to one axis, roughly along [0 1 0]. Their component along it makes up 99% of their squared length, with each direction of k weighted by its splitting squared. The points that are equivalent to it, or nearly, have other axes, and over them all the share is 49%. Rashba's pattern makes up 58% of the spins' squared length, with the same weights."]}, "run_times": {"this_property": ["r²SCAN+SOC single point with band energies (30 atoms, 24 k-points, with a search for the band edges over many further k-points): 59 s on 16 vCPUs (AMD EPYC)."]}}